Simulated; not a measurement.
{"material": "amorphous Hf₀.₇Ti₀.₃O₂ on Si₃Ge", "family": "amorphous insulators on silicon, germanium and other cubic channels", "design": {"channel": "Si3Ge", "host": "Hf", "guest": "Ti", "share": 0.3, "nitrogen": 0}, "what": "one periodic stack of amorphous Hf₀.₇Ti₀.₃O₂ and Si₃Ge(001), with two interfaces", "formula": "Hf26Ti11Ge24O90Si64", "method": "A stack is periodic, with two abrupt interfaces on Si₃Ge(001), and has no native oxide, interlayer, hydrogen or fixed charge. The insulator has just enough extra anions to take the electrons of the faces' cut bonds. The channel is an unstrained, ordered cell of eight atoms, and not a random alloy. The insulator was melted and quenched between the faces by the learned potential PET-MAD, with every mass set to 25 u, under restraints that keep the channel whole, its back bonds free of anions, the anions apart and the film unpolarised. Then r²SCAN relaxed it for up to about eight steps at one k-point, with the channel's inner planes held, and lined up the two sides by the potentials at their atoms. The insulator's edges are medians over 6 cells of the glass alone, which PET-MAD quenched and r²SCAN relaxed. They are from PBE0 with 1/ε∞ of exact exchange, in one snapshot of PET-MAD's zero-point and 300 K vibrations. The channel's edges are HSE06's at r²SCAN's lattice, with the valence edge raised as spin–orbit coupling raises r²SCAN's. The code is our DFT code, but for the channel's lattice and spin–orbit shift and the glass's ε∞, which are VASP's.", "check_against_measurements": {"summary": "This method failed its check, against internal photoemission from one group on 12 channels and photoemission from seven groups on silicon. Between channels, a change in the insulator's conduction edge over the channel's valence edge was 0.68 eV off (root mean square), where 0.5 was allowed and predicting no change gives 0.70. A change of insulator was 0.69 eV off for electrons, against 0.64, and 0.87 for holes, against 0.92. Without silica, both were about twice as far off as predicting no change. Against internal photoemission, the conduction edges of insulators other than silica lay 0.5 eV too low on silicon, on average, and 0.5 eV too high on germanium. Barriers for holes were 0.7 eV too high on average, and Al₂O₃'s and HfO₂'s on silicon 0.9 to 2.3 eV too high. Nine of the alloy channels weren't compared, SiGe among them. The channel's gap, which the barrier for electrons subtracts, is unchecked, as are the density, the permittivity and the bonds.", "properties": {}}, "caveats": ["The potential feels no long-range field, and it sets where the ions near the interface end up, and so the interface's dipole. Melting eight pairs again in r²SCAN moved their mean barriers by up to 0.7 eV, and the standard errors leave that out.", "A stack has a gap if r²SCAN gives it over 0.3 eV at its one k-point. The others are averaged in, and the mean is unsound if they are the majority.", "By our own rule, a cell is partly crystallised if its cations' strongest Bragg peak is over half a perfect crystal's. Glassy ones have 0.15 to 0.4 of it, and some lie between.", "The hybrid's gaps of these glasses can miss those of real films by about 2 eV either way. Silica's is 9.9 eV against a measured 8.9 (Afanas'ev and Stesmans, 2000)."], "against_photoemission": "This very pair wasn't compared. In the check's HfO₂ on Si, the insulator's conduction edge over the channel's valence edge is 0.65 eV below the median of 3 series of measurements (whose values span 0.1 eV), and the barrier for holes is 1.12 eV above the median of 6 series of measurements (whose values span 0.6 eV). In the check's Hf₀.₇Si₀.₃O₂ on Si, the insulator's conduction edge over the channel's valence edge is 0.37 eV below the median of 2 series of measurements (whose values span 0.5 eV), and the barrier for holes is 1.20 eV above the median of 2 series of measurements (whose values span 0.6 eV). In the check's Hf₀.₉Si₀.₁O₂ on Si, the insulator's conduction edge over the channel's valence edge is 0.25 eV below one group's measured value, and the barrier for holes is 0.63 eV above one group's measured value. This design may miss by another amount.", "this_stack": {"electron_barrier_ev": 0.504, "hole_barrier_ev": 3.87, "r2scan_gap_at_one_k_point_ev": 0.581}, "mean_of_all_stacks": {"electron_barrier_ev": 0.998, "hole_barrier_ev": 3.378, "percent_with_a_gap": 80.0}, "partly_crystallised": false, "strongest_bragg_peak_of_the_cations": 0.229, "mean_atom_of_the_channel_faces": {"bonds_to_insulator_anions": 2.125, "bonds_to_insulator_cations": 0.0, "bonds_along_the_face": 0.0, "share_with_under_four_bonds": 0.0}, "largest_force_left_ev_angstrom": 0.115, "quench_ps": 13.8, "structure_from_learned_potential": {"lattice_angstrom": [[10.99, 0.0, 0.0], [0.0, 10.99, 0.0], [0.0, 0.0, 29.617]], "sites_fractional": [["Si", 0.9798, 0.9947, 0.4686], ["Si", 0.279, 0.2662, 0.4639], ["Si", 0.9949, 0.4793, 0.47], ["Si", 0.2822, 0.7697, 0.4662], ["Si", 0.4842, 0.9818, 0.4602], ["Si", 0.7732, 0.2904, 0.4664], ["Si", 0.4764, 0.4789, 0.4692], ["Si", 0.7728, 0.7861, 0.4645], ["Ge", 0.127, 0.3705, 0.4202], ["Si", 0.384, 0.1303, 0.4167], ["Ge", 0.1264, 0.8778, 0.424], ["Si", 0.3804, 0.6247, 0.4202], ["Ge", 0.6245, 0.3837, 0.4201], ["Si", 0.8756, 0.1365, 0.4215], ["Ge", 0.6272, 0.8744, 0.415], ["Si", 0.8839, 0.629, 0.4249], ["Si", 0.0011, 0.2499, 0.3722], ["Ge", 0.2506, 0.0029, 0.3727], ["Si", 0.0026, 0.7517, 0.3744], ["Ge", 0.2508, 0.5023, 0.3726], ["Si", 0.5063, 0.2539, 0.3712], ["Ge", 0.7544, 0.0082, 0.3715], ["Si", 0.5006, 0.7463, 0.3709], ["Ge", 0.7551, 0.5095, 0.3735], ["Si", 0.1236, 0.1264, 0.3247], ["Si", 0.3764, 0.3736, 0.3247], ["Si", 0.1236, 0.6264, 0.3247], ["Si", 0.3764, 0.8736, 0.3247], ["Si", 0.6236, 0.1264, 0.3247], ["Si", 0.8764, 0.3736, 0.3247], ["Si", 0.6236, 0.6264, 0.3247], ["Si", 0.8764, 0.8736, 0.3247], ["Si", 0.9986, 0.0014, 0.2793], ["Si", 0.2514, 0.2486, 0.2793], ["Si", 0.9986, 0.5014, 0.2793], ["Si", 0.2514, 0.7486, 0.2793], ["Si", 0.4986, 0.0014, 0.2793], ["Si", 0.7514, 0.2486, 0.2793], ["Si", 0.4986, 0.5014, 0.2793], ["Si", 0.7514, 0.7486, 0.2793], ["Ge", 0.1236, 0.3736, 0.2329], ["Si", 0.3764, 0.1264, 0.2329], ["Ge", 0.1236, 0.8736, 0.2329], ["Si", 0.3764, 0.6264, 0.2329], ["Ge", 0.6236, 0.3736, 0.2329], ["Si", 0.8764, 0.1264, 0.2329], ["Ge", 0.6236, 0.8736, 0.2329], ["Si", 0.8764, 0.6264, 0.2329], ["Si", 0.9986, 0.2486, 0.1855], ["Ge", 0.2514, 0.0014, 0.1855], ["Si", 0.9986, 0.7486, 0.1855], ["Ge", 0.2514, 0.5014, 0.1855], ["Si", 0.4986, 0.2486, 0.1855], ["Ge", 0.7514, 0.0014, 0.1855], ["Si", 0.4986, 0.7486, 0.1855], ["Ge", 0.7514, 0.5014, 0.1855], ["Si", 0.1236, 0.1264, 0.1392], ["Si", 0.3764, 0.3736, 0.1392], ["Si", 0.1236, 0.6264, 0.1392], ["Si", 0.3764, 0.8736, 0.1392], ["Si", 0.6236, 0.1264, 0.1392], ["Si", 0.8764, 0.3736, 0.1392], ["Si", 0.6236, 0.6264, 0.1392], ["Si", 0.8764, 0.8736, 0.1392], ["Si", 0.9998, 0.9947, 0.0933], ["Si", 0.2485, 0.2563, 0.0944], ["Si", 0.9965, 0.5058, 0.0907], ["Si", 0.2479, 0.7519, 0.0925], ["Si", 0.5049, 0.9951, 0.0937], ["Si", 0.7493, 0.2525, 0.0942], ["Si", 0.4959, 0.4994, 0.093], ["Si", 0.7587, 0.7437, 0.0924], ["Ge", 0.128, 0.3841, 0.0443], ["Si", 0.3879, 0.1387, 0.0543], ["Ge", 0.1055, 0.8567, 0.0419], ["Si", 0.3755, 0.6292, 0.0474], ["Ge", 0.6191, 0.3704, 0.0458], ["Si", 0.8759, 0.1255, 0.0509], ["Ge", 0.6319, 0.8632, 0.0455], ["Si", 0.8883, 0.6404, 0.0405], ["Si", 0.0153, 0.2312, 0.0069], ["Ge", 0.2488, 0.0115, 0.0136], ["Si", 0.0163, 0.7479, 0.9687], ["Ge", 0.2302, 0.54, 0.9931], ["Si", 0.5255, 0.2229, 0.9955], ["Ge", 0.7378, 0.0234, 0.997], ["Si", 0.5225, 0.7192, 0.0006], ["Ge", 0.7365, 0.5168, 0.9979], ["O", 0.8838, 0.3835, 0.4822], ["O", 0.9622, 0.2078, 0.697], ["O", 0.4325, 0.4595, 0.7733], ["O", 0.3238, 0.141, 0.5955], ["O", 0.2703, 0.2345, 0.7569], ["Hf", 0.0039, 0.574, 0.7199], ["O", 0.23, 0.1924, 0.5078], ["O", 0.7643, 0.0561, 0.555], ["O", 0.0708, 0.1555, 0.5947], ["O", 0.4436, 0.1673, 0.6871], ["O", 0.3209, 0.0146, 0.958], ["Hf", 0.7989, 0.2606, 0.9219], ["O", 0.979, 0.4578, 0.601], ["O", 0.3141, 0.5261, 0.9432], ["Hf", 0.3424, 0.2875, 0.6334], ["O", 0.5941, 0.1168, 0.6116], ["Ti", 0.2901, 0.794, 0.5725], ["Hf", 0.8628, 0.8134, 0.6462], ["Hf", 0.5306, 0.5461, 0.6995], ["O", 0.1481, 0.8665, 0.8188], ["Hf", 0.1426, 0.5286, 0.5765], ["O", 0.3439, 0.5476, 0.5824], ["O", 0.1544, 0.3382, 0.8368], ["O", 0.7406, 0.0381, 0.8456], ["O", 0.9256, 0.4263, 0.6822], ["O", 0.1611, 0.7049, 0.7423], ["O", 0.824, 0.6396, 0.6377], ["O", 0.1014, 0.4844, 0.7669], ["Hf", 0.4564, 0.9195, 0.9199], ["Ti", 0.8134, 0.4824, 0.6303], ["O", 0.1578, 0.7013, 0.601], ["O", 0.9142, 0.2555, 0.8682], ["O", 0.1768, 0.0819, 0.882], ["Hf", 0.1165, 0.1491, 0.7253], ["O", 0.6228, 0.6259, 0.9782], ["O", 0.7029, 0.7818, 0.5133], ["Ti", 0.3384, 0.8616, 0.8249], ["O", 0.962, 0.9682, 0.8678], ["O", 0.2252, 0.9363, 0.5603], ["Hf", 0.2127, 0.7022, 0.6723], ["O", 0.7056, 0.4382, 0.5863], ["O", 0.0167, 0.7576, 0.6823], ["O", 0.9027, 0.9857, 0.7704], ["Ti", 0.5733, 0.0773, 0.6685], ["O", 0.3436, 0.7928, 0.6364], ["O", 0.7813, 0.4679, 0.9384], ["O", 0.8585, 0.4895, 0.7626], ["O", 0.4674, 0.4238, 0.8735], ["O", 0.8847, 0.2618, 0.7821], ["O", 0.4391, 0.787, 0.964], ["Hf", 0.9935, 0.3965, 0.8152], ["Hf", 0.6424, 0.9167, 0.5504], ["Hf", 0.2412, 0.1873, 0.9353], ["Hf", 0.5509, 0.052, 0.8254], ["O", 0.6239, 0.9943, 0.7663], ["Ti", 0.7622, 0.0048, 0.7359], ["O", 0.7967, 0.0696, 0.9394], ["O", 0.6985, 0.4342, 0.6782], ["O", 0.3725, 0.7372, 0.7902], ["Hf", 0.285, 0.5843, 0.7759], ["O", 0.7008, 0.5335, 0.8387], ["O", 0.0881, 0.1268, 0.796], ["Hf", 0.4424, 0.2855, 0.7411], ["O", 0.5839, 0.0852, 0.9934], ["O", 0.0818, 0.855, 0.9371], ["O", 0.7162, 0.1433, 0.7014], ["Hf", 0.2541, 0.18, 0.8231], ["O", 0.3575, 0.0238, 0.8063], ["O", 0.1634, 0.3422, 0.9298], ["O", 0.9346, 0.9401, 0.6073], ["O", 0.1372, 0.5422, 0.6719], ["Hf", 0.7871, 0.9089, 0.8919], ["Hf", 0.6843, 0.2532, 0.5772], ["Hf", 0.2756, 0.4401, 0.8865], ["O", 0.492, 0.3435, 0.5924], ["O", 0.1257, 0.1346, 0.9886], ["Hf", 0.5824, 0.4022, 0.8207], ["O", 0.5272, 0.5251, 0.5182], ["O", 0.5302, 0.9203, 0.6723], ["O", 0.6317, 0.3378, 0.7565], ["O", 0.4768, 0.8306, 0.5713], ["O", 0.3359, 0.2517, 0.8798], ["Ti", 0.5197, 0.7955, 0.6307], ["O", 0.411, 0.255, 0.9597], ["O", 0.925, 0.2801, 0.9678], ["O", 0.1295, 0.9735, 0.7183], ["O", 0.261, 0.7161, 0.5171], ["O", 0.6864, 0.8397, 0.6121], ["O", 0.3661, 0.6284, 0.7066], ["O", 0.1019, 0.6284, 0.9702], ["O", 0.4761, 0.2242, 0.8077], ["Ti", 0.4995, 0.5072, 0.5792], ["O", 0.6363, 0.6338, 0.7455], ["Ti", 0.5105, 0.2658, 0.9017], ["O", 0.5464, 0.02, 0.5075], ["Hf", 0.9164, 0.1101, 0.8255], ["O", 0.8911, 0.7331, 0.9347], ["O", 0.8792, 0.8868, 0.475], ["Hf", 0.8022, 0.3233, 0.722], ["O", 0.946, 0.5308, 0.8565], ["O", 0.5001, 0.8876, 0.8501], ["O", 0.0099, 0.0484, 0.5196], ["O", 0.4285, 0.3949, 0.6849], ["O", 0.7834, 0.7524, 0.8507], ["Hf", 0.0523, 0.8532, 0.7594], ["Hf", 0.7695, 0.6422, 0.7879], ["O", 0.2513, 0.5662, 0.8402], ["Ti", 0.1265, 0.9204, 0.883], ["O", 0.659, 0.2861, 0.8665], ["Hf", 0.0321, 0.3022, 0.6365], ["O", 0.3718, 0.3752, 0.4804], ["O", 0.6992, 0.2571, 0.512], ["O", 0.2945, 0.8599, 0.8861], ["O", 0.7813, 0.8806, 0.6993], ["O", 0.8551, 0.234, 0.6054], ["O", 0.923, 0.7162, 0.7629], ["O", 0.5431, 0.6216, 0.6362], ["O", 0.6379, 0.883, 0.9246], ["O", 0.5081, 0.0961, 0.8926], ["Hf", 0.8193, 0.6012, 0.8926], ["O", 0.1888, 0.2418, 0.6727], ["Ti", 0.9206, 0.0747, 0.5744], ["Ti", 0.2026, 0.1024, 0.5588], ["O", 0.6239, 0.2753, 0.9509], ["O", 0.0728, 0.5184, 0.5147], ["O", 0.3789, 0.8815, 0.4726], ["O", 0.1963, 0.3668, 0.6025]]}, "structure_after_r2scan": {"lattice_angstrom": [[10.99, 0.0, 0.0], [0.0, 10.99, 0.0], [0.0, 0.0, 29.617]], "sites_fractional": [["Si", 0.9742, 0.9879, 0.465], ["Si", 0.2792, 0.2611, 0.4638], ["Si", 0.9914, 0.4767, 0.4716], ["Si", 0.2787, 0.7721, 0.4623], ["Si", 0.4868, 0.9764, 0.46], ["Si", 0.7752, 0.2836, 0.4634], ["Si", 0.4707, 0.4785, 0.4685], ["Si", 0.7728, 0.7768, 0.4605], ["Ge", 0.1263, 0.3691, 0.4219], ["Si", 0.3875, 0.1283, 0.4175], ["Ge", 0.1235, 0.8776, 0.4218], ["Si", 0.3778, 0.6238, 0.4193], ["Ge", 0.6231, 0.3829, 0.4209], ["Si", 0.8767, 0.1342, 0.4193], ["Ge", 0.6265, 0.8705, 0.4136], ["Si", 0.8869, 0.6241, 0.4239], ["Si", 0.0023, 0.2504, 0.3715], ["Ge", 0.2523, 0.004, 0.3723], ["Si", 0.0013, 0.7497, 0.373], ["Ge", 0.2493, 0.5, 0.3722], ["Si", 0.5056, 0.2535, 0.371], ["Ge", 0.7536, 0.0066, 0.3704], ["Si", 0.4985, 0.7442, 0.3699], ["Ge", 0.7543, 0.5077, 0.373], ["Si", 0.1236, 0.1264, 0.3247], ["Si", 0.3764, 0.3736, 0.3247], ["Si", 0.1236, 0.6264, 0.3247], ["Si", 0.3764, 0.8736, 0.3247], ["Si", 0.6236, 0.1264, 0.3247], ["Si", 0.8764, 0.3736, 0.3247], ["Si", 0.6236, 0.6264, 0.3247], ["Si", 0.8764, 0.8736, 0.3247], ["Si", 0.9986, 0.0014, 0.2793], ["Si", 0.2514, 0.2486, 0.2793], ["Si", 0.9986, 0.5014, 0.2793], ["Si", 0.2514, 0.7486, 0.2793], ["Si", 0.4986, 0.0014, 0.2793], ["Si", 0.7514, 0.2486, 0.2793], ["Si", 0.4986, 0.5014, 0.2793], ["Si", 0.7514, 0.7486, 0.2793], ["Ge", 0.1236, 0.3736, 0.2329], ["Si", 0.3764, 0.1264, 0.2329], ["Ge", 0.1236, 0.8736, 0.2329], ["Si", 0.3764, 0.6264, 0.2329], ["Ge", 0.6236, 0.3736, 0.2329], ["Si", 0.8764, 0.1264, 0.2329], ["Ge", 0.6236, 0.8736, 0.2329], ["Si", 0.8764, 0.6264, 0.2329], ["Si", 0.9986, 0.2486, 0.1855], ["Ge", 0.2514, 0.0014, 0.1855], ["Si", 0.9986, 0.7486, 0.1855], ["Ge", 0.2514, 0.5014, 0.1855], ["Si", 0.4986, 0.2486, 0.1855], ["Ge", 0.7514, 0.0014, 0.1855], ["Si", 0.4986, 0.7486, 0.1855], ["Ge", 0.7514, 0.5014, 0.1855], ["Si", 0.1236, 0.1264, 0.1392], ["Si", 0.3764, 0.3736, 0.1392], ["Si", 0.1236, 0.6264, 0.1392], ["Si", 0.3764, 0.8736, 0.1392], ["Si", 0.6236, 0.1264, 0.1392], ["Si", 0.8764, 0.3736, 0.1392], ["Si", 0.6236, 0.6264, 0.1392], ["Si", 0.8764, 0.8736, 0.1392], ["Si", 0.0002, 0.993, 0.0934], ["Si", 0.2468, 0.257, 0.0945], ["Si", 0.9959, 0.5067, 0.0901], ["Si", 0.2469, 0.7518, 0.0929], ["Si", 0.5028, 0.9964, 0.0936], ["Si", 0.7476, 0.2524, 0.0942], ["Si", 0.4952, 0.4977, 0.0929], ["Si", 0.7561, 0.7453, 0.0915], ["Ge", 0.1225, 0.3798, 0.0435], ["Si", 0.3828, 0.1375, 0.0537], ["Ge", 0.1047, 0.8542, 0.0412], ["Si", 0.3691, 0.6243, 0.048], ["Ge", 0.6137, 0.3651, 0.0445], ["Si", 0.8711, 0.121, 0.0519], ["Ge", 0.6235, 0.8603, 0.0445], ["Si", 0.8802, 0.636, 0.0382], ["Si", 0.0075, 0.226, 0.0076], ["Ge", 0.2454, 0.0074, 0.0155], ["Si", 0.998, 0.7333, 0.9725], ["Ge", 0.2223, 0.5361, 0.9936], ["Si", 0.5161, 0.2179, 0.9961], ["Ge", 0.7303, 0.0207, 0.9989], ["Si", 0.5139, 0.7124, 0.0008], ["Ge", 0.7281, 0.5118, 0.9983], ["O", 0.8802, 0.3793, 0.4817], ["O", 0.9532, 0.1805, 0.6963], ["O", 0.4115, 0.4456, 0.7746], ["O", 0.3253, 0.1322, 0.5966], ["O", 0.2561, 0.2193, 0.759], ["Hf", 0.9796, 0.5688, 0.7161], ["O", 0.2301, 0.186, 0.5079], ["O", 0.7603, 0.0316, 0.5589], ["O", 0.0736, 0.1307, 0.5947], ["O", 0.4295, 0.1544, 0.6897], ["O", 0.3123, 0.0044, 0.9582], ["Hf", 0.7887, 0.2505, 0.9231], ["O", 0.9585, 0.4338, 0.6032], ["O", 0.3024, 0.5171, 0.9427], ["Hf", 0.3292, 0.2775, 0.6354], ["O", 0.5818, 0.1419, 0.6132], ["Ti", 0.27, 0.7733, 0.5706], ["Hf", 0.8523, 0.8003, 0.6451], ["Hf", 0.5092, 0.5347, 0.7], ["O", 0.1287, 0.8523, 0.819], ["Hf", 0.1162, 0.521, 0.5835], ["O", 0.3101, 0.5695, 0.5796], ["O", 0.1393, 0.3266, 0.8362], ["O", 0.7245, 0.0211, 0.845], ["O", 0.9119, 0.3998, 0.683], ["O", 0.1385, 0.6862, 0.742], ["O", 0.8363, 0.6199, 0.654], ["O", 0.0799, 0.4694, 0.7629], ["Hf", 0.4394, 0.9051, 0.9191], ["Ti", 0.8014, 0.4657, 0.6349], ["O", 0.1327, 0.7045, 0.6007], ["O", 0.899, 0.2406, 0.8683], ["O", 0.159, 0.0685, 0.8837], ["Hf", 0.1067, 0.1316, 0.7263], ["O", 0.6137, 0.6191, 0.9782], ["O", 0.7046, 0.7582, 0.5096], ["Ti", 0.3162, 0.8471, 0.8247], ["O", 0.9466, 0.9557, 0.8677], ["O", 0.2253, 0.9265, 0.5597], ["Hf", 0.1955, 0.7021, 0.6725], ["O", 0.7084, 0.4042, 0.5896], ["O", 0.0074, 0.7652, 0.6848], ["O", 0.8892, 0.973, 0.7697], ["Ti", 0.5627, 0.0798, 0.6674], ["O", 0.333, 0.782, 0.6357], ["O", 0.7709, 0.4582, 0.9385], ["O", 0.8385, 0.4817, 0.7611], ["O", 0.4524, 0.4092, 0.8734], ["O", 0.8662, 0.2506, 0.7821], ["O", 0.4286, 0.773, 0.9627], ["Hf", 0.9805, 0.3846, 0.8134], ["Hf", 0.6428, 0.8876, 0.5476], ["Hf", 0.2299, 0.1754, 0.936], ["Hf", 0.5351, 0.0319, 0.8245], ["O", 0.6125, 0.982, 0.7644], ["Ti", 0.7519, 0.9997, 0.7349], ["O", 0.7861, 0.0587, 0.9397], ["O", 0.6832, 0.4263, 0.6799], ["O", 0.3469, 0.7245, 0.7884], ["Hf", 0.262, 0.5676, 0.776], ["O", 0.6869, 0.5217, 0.8386], ["O", 0.0682, 0.116, 0.7964], ["Hf", 0.4262, 0.2723, 0.7438], ["O", 0.5776, 0.0805, 0.9941], ["O", 0.0613, 0.8458, 0.9393], ["O", 0.7013, 0.1414, 0.7022], ["Hf", 0.2324, 0.1641, 0.825], ["O", 0.3388, 0.0105, 0.8073], ["O", 0.1528, 0.3304, 0.9291], ["O", 0.9386, 0.908, 0.6029], ["O", 0.1106, 0.5455, 0.6654], ["Hf", 0.7747, 0.8922, 0.8933], ["Hf", 0.7034, 0.2258, 0.5737], ["Hf", 0.2626, 0.4289, 0.8871], ["O", 0.4473, 0.3675, 0.5935], ["O", 0.1171, 0.1285, 0.9894], ["Hf", 0.5691, 0.3905, 0.8219], ["O", 0.5122, 0.5296, 0.5185], ["O", 0.5259, 0.9211, 0.6646], ["O", 0.6147, 0.3334, 0.757], ["O", 0.4744, 0.8101, 0.5691], ["O", 0.3223, 0.2371, 0.879], ["Ti", 0.5054, 0.7862, 0.6285], ["O", 0.4016, 0.2445, 0.9585], ["O", 0.9183, 0.271, 0.9672], ["O", 0.129, 0.9566, 0.7211], ["O", 0.2485, 0.7187, 0.5126], ["O", 0.685, 0.81, 0.61], ["O", 0.3434, 0.6138, 0.7055], ["O", 0.0926, 0.6192, 0.9692], ["O", 0.4716, 0.2065, 0.8074], ["Ti", 0.465, 0.5195, 0.5782], ["O", 0.6137, 0.6233, 0.7461], ["Ti", 0.4985, 0.25, 0.9013], ["O", 0.5504, 0.0024, 0.5086], ["Hf", 0.897, 0.0958, 0.827], ["O", 0.8759, 0.7221, 0.9335], ["O", 0.8699, 0.8846, 0.4741], ["Hf", 0.7821, 0.3137, 0.7245], ["O", 0.9332, 0.5167, 0.8551], ["O", 0.4799, 0.8694, 0.8489], ["O", 0.0065, 0.0371, 0.5167], ["O", 0.4138, 0.3809, 0.6872], ["O", 0.7684, 0.7398, 0.85], ["Hf", 0.0356, 0.84, 0.7587], ["Hf", 0.7499, 0.6326, 0.7874], ["O", 0.2296, 0.5533, 0.84], ["Ti", 0.1084, 0.9056, 0.8853], ["O", 0.6473, 0.2764, 0.8669], ["Hf", 0.0209, 0.2762, 0.6368], ["O", 0.3702, 0.3716, 0.4803], ["O", 0.7063, 0.236, 0.5085], ["O", 0.2747, 0.8451, 0.8864], ["O", 0.7695, 0.8868, 0.6936], ["O", 0.8642, 0.2001, 0.6037], ["O", 0.8996, 0.7076, 0.7596], ["O", 0.5251, 0.6107, 0.6362], ["O", 0.6217, 0.8739, 0.9226], ["O", 0.4953, 0.081, 0.8911], ["Hf", 0.8078, 0.5881, 0.8918], ["O", 0.1776, 0.2267, 0.6739], ["Ti", 0.9264, 0.0463, 0.5724], ["Ti", 0.2083, 0.0915, 0.5586], ["O", 0.6126, 0.2654, 0.9501], ["O", 0.0566, 0.5147, 0.5195], ["O", 0.3763, 0.8813, 0.4711], ["O", 0.1829, 0.3588, 0.605]]}, "definitions": "The barrier for holes is the channel's valence edge less the insulator's, and that for electrons is the insulator's conduction edge less the channel's. By our own rule, the glass's valence edge passes over one filled level for every 20 anions, which in oxides usually puts it 0.2 to 0.7 eV under the highest, and with nitrogen can put it further. Its conduction edge passes over up to as many empty levels that are spread over fewer than ten atoms.", "run_times": ["r²SCAN and HSE06 on the channel's crystal in our DFT code (8 atoms): 120 s on 16 vCPUs (Intel Xeon).", "melt, quench and vibrations of the glass with PET-MAD, 6 runs (99 atoms): 1,071 to 1,687 s each on 4 vCPUs (AMD EPYC, Intel Xeon).", "r²SCAN relaxation of the glass in our DFT code, 6 runs (99 atoms): 210 to 593 s each on 16 vCPUs (AMD EPYC).", "levels of the glass in our DFT code, once with HSE06 and twice with dielectric-dependent PBE0, 6 runs (99 atoms): 359 to 707 s each on 16 vCPUs (AMD EPYC, Intel Xeon).", "melt and quench of the insulator on the channel with PET-MAD, 10 runs (215 atoms): 552 to 2,892 s each on 16 vCPUs (AMD EPYC, Intel Xeon).", "r²SCAN relaxation of the stack in our DFT code, 10 runs (215 atoms): 190 to 513 s each on 16 vCPUs (AMD EPYC, Intel Xeon)."]}